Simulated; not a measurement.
{"formula": "Zn2SnSiAs4", "space_group": "I-4", "property": "point defect", "of": {"defect": "Li on Zn's site", "site": ["Zn", "2c", 0, 0.5, 0.25]}, "method": {"name": "r²SCAN supercell at one k-point, searched from several starting structures in PBEsol, corrected for its size, and set against HSE06's band edges", "program": "VASP 6.6.1, with our DFT code for the band edges and the permittivity, and pydefect 0.10.1 for the correction", "known_error": "Twenty-four acceptors' levels were 0.26 eV from measured ones on average, and mostly too deep; formation energies were 0.5 eV off for Schottky and Frenkel pairs, nearly all in halides, and a like calculation of neutral oxygen vacancies was 0.8 eV off."}, "notes": ["Charges from +1 to −1 were calculated, in a supercell of 48 atoms whose images lie 10.7 Å apart. There, at one mean-value k-point, away from Γ, VASP relaxed nine defect structures with PBEsol, and then, with r²SCAN, the best at each charge that the defect held. A relaxation stops, often at its first step in the second functional, once it is predicted to gain under 4 meV more in the first or 8 meV in the second, and that gain is counted. One that runs out of steps may have up to 50 meV left. The size correction (after Kumagai and Oba) uses a static permittivity of 14.0 to 14.2 by axis. Of two sites it is on the one that is lowest at a charge of −1, by 0.14 eV in PBEsol. Its other charges were started only there, and on another site its levels may differ.", "Only the nearest neighbours are listed, so longer bonds may be left out."], "structure": {"cell": {"a": 5.733, "c": 11.356}, "sites": [["Zn", "2a", 0, 0, 0], ["Zn", "2c", 0, 0.5, 0.25], ["Sn", "2b", 0, 0, 0.5], ["Si", "2d", 0, 0.5, 0.75], ["As", "8g", 0.2297, 0.2454, 0.8672]], "relaxed_in": "r²SCAN", "starting_structure": "a calculated one from the Open Quantum Materials Database"}, "values": {"host_band_gap_eV": 1.36, "stable_charges": [0, -1], "transition_levels": [{"charges": "0/-1", "above_valence_band_eV": 0.02, "below_conduction_band_eV": 1.34, "kind": "shallow acceptor"}], "formation_energy_with_fermi_level_at_valence_band_top_eV": {"0": 0.77, "-1": 0.79}, "formation_energy_with_fermi_level_in_mid_gap_eV": 0.11, "growth_for_these_energies": {"favours_the_defect": "most", "chemical_potentials_from_elements_at_0_K_eV": {"Li": -1.17, "Zn": -0.75}, "in_equilibrium_with": ["the phases into which the crystal would decompose, in its place", "solid ZnSiAs₂ from the Materials Project", "solid SiAs (structure by analogy)", "solid Li₃Si₃As₇ (structure by analogy)", "solid Li₂SiAs₂ from our own calculations"]}}, "ground_state": {"method": "r²SCAN", "program": "our DFT code", "energy_above_hull_meV_per_atom": 7, "magnetic_order": "none"}, "notes_on_the_results": {"notes": ["Aligned by the mean electrostatic potential, HSE06's valence-band top lies 0.20 eV below r²SCAN's, and its conduction-band bottom 0.19 eV above r²SCAN's, whose gap is 0.97 eV with the supercell's settings. These values leave out spin–orbit coupling, which narrows the ground state's gap by 0.10 eV. Unless it is said below, a deep level stays put while those edges move, so its depth changes by that edge's shift.", "The level (0/−1) is shallow: no deeper state of its hole was found by a search that began in PBEsol, and a hydrogen-like model with a calculated band mass of 0.36 free-electron masses binds it by roughly 0.024 eV.", "At a charge of −1, it has 4 As at 2.47 to 2.49 Å, where Zn had 4 As at 2.48 Å.", "These energies put the crystal 7 meV per atom above its competing phases of other formulas, which is within the functional's error, so it is taken as level with them, which narrows the chemical potentials' range or fixes them.", "With the Fermi level less than 0.57 eV below the conduction-band bottom its energy is below zero, so it would form until it had pushed the Fermi level back.", "The remaining notes are on the crystal's structure and ground state.", "At its size, the gap in r²SCAN is typically 20 to 40% too narrow, by our tests, and can be under half the real one."]}, "run_times": {"this_property": ["Our DFT code, r²SCAN single point (8 atoms, 4×4×4 k-mesh): 9 s on 4 vCPUs (AMD EPYC).", "Our DFT code, HSE06 single point with band energies (8 atoms, 75 k-points, bands at 3 k-points): 60 s on 16 vCPUs (AMD EPYC).", "Our DFT code, r²SCAN single point with band energies (8 atoms, 5×5×5 k-mesh, bands at 4 k-points): 12 s on 4 vCPUs (AMD EPYC).", "Our DFT code, r²SCAN DFPT Γ-point phonons, permittivity and Born charges with their ground state (8 atoms, 128 k-points, further k-points of its own for the field's response): 63 s on 16 vCPUs (AMD EPYC).", "pydefect, finite-size charge corrections, 8 runs: 2 s each on 4 vCPUs (AMD EPYC), summing to 16 s.", "Its runs, timed or not, include those on the perfect crystal, and any on an element, but not those behind its hull of competing phases."]}}